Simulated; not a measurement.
{"formula": "K3Ba2US6", "space_group": "C2/m", "property": "lattice thermal conductivity", "of": {"temperature_K": 600}, "method": {"name": "the phonons' Boltzmann equation with three-phonon, four-phonon and isotope scattering but none by spins, and wave-like tunnelling between branches, on forces from r²SCAN+rVV10", "program": "The DFT code, phono3py 4.13 and FourPhonon 1.3, with our own scripts for the force constants", "known_error": "In our test of r²SCAN near 300 K on 7 crystals with such strongly damped phonons, it was typically a factor of 1.4 from the measured value, and mostly too low. None of those was a metal or a magnet, or held hydrogen."}, "notes": ["The crystal is taken as perfectly ordered, and any mixing of its elements on one kind of site, as in a solid solution, would usually lower the conductivity, and greatly if their masses differ widely.", "The conductivity is a mean over directions, for the perfect lattice as it is at 0 K, whether or not that survives to this temperature.", "The force constants were fitted to the forces in 58 randomly displaced supercells, with Born charges found by perturbation theory with PBEsol+U, on the crystal as relaxed in that, with a U of 4 eV on uranium.", "The forces are those of the antiferromagnetic state that was calculated, at 0 K. Heat that the spins carry is left out, and so is their scattering of phonons. That scattering would lower the lattice's part, above all where the spins are disordered. In our test at 300 K, MnF₂, MnO and MnTe, and NiO and Fe₂O₃ with a U, came out at 0.7 to 1.4 times their measured conductivities, but Cr₂O₃ at 3.4 times.", "The strongest bonds set the cubic forces' share, which says little of a loosely held atom.", "The carriers' medians are weighted by the heat that each mode carries, and that of the free path needn't be the product of the other two. These medians follow whichever modes still carry the heat, so more scattering can raise them.", "Branches are counted from the lowest at each wavevector.", "The phonons' mesh has 810 wavevectors, and a listed mode's share of the heat is that of all its equivalent wavevectors together. The modes nearest Γ also stand for the longer waves that the mesh misses, so their shares, and those of the lowest frequencies, depend on the mesh. The four-phonon rates are sampled at random, so the lifetime and share of a mode that is scattered mostly that way can be far off.", "Tunnelling between branches is in the conductivity, and is left out of the shares of the heat and of the medians.", "An element's sites are numbered in the order in which the structure lists them.", "The heat capacity and the diffusivity too are the vibrations' alone.", "Wavevectors q are in the reciprocal axes of the conventional cell.", "The vibrations are calculated without spin–orbit coupling, which can shift them with such heavy atoms.", "The remaining notes are on the crystal's structure and ground state.", "A partly filled 5f shell has several states in r²SCAN, and a calculation can end in one that is up to 0.1 eV per atom above the lowest, with another gap and another ranking of the magnetic orders.", "The ground state's moments on uranium are the spins alone, without the orbital moments that spin–orbit coupling brings. The real moments on uranium, and their order, may be quite different, or they may vanish.", "r²SCAN puts the filled 5f levels of uranium too high and the empty ones too low, so the real gap may be much wider than r²SCAN's.", "With spin–orbit coupling a gap in r²SCAN+rVV10 is usually too narrow, so it needn't be nearer the real one than the gap without.", "r²SCAN+rVV10 can choose the wrong magnetic order, or give one to a crystal that really has none."], "caution": "Some of these results are doubtful; see the notes after them.", "structure": {"cell": {"a": 7.605, "b": 13.149, "c": 7.623, "beta": 109.74}, "sites": [["K", "2a", 0, 0, 0], ["K", "4g", 0, 0.3306, 0], ["Ba", "4h", 0, 0.1663, 0.5], ["U", "2d", 0, 0.5, 0.5], ["S", "4i", 0.2856, 0, 0.7104], ["S", "8j", 0.2152, 0.3561, 0.714]], "relaxed_in": "r²SCAN+rVV10", "starting_structure": "a calculated one from the Alexandria database"}, "values": {"conductivity_W_per_m_K": 0.85, "conductivity_by_axis_W_per_m_K": {"a": 1.0, "b": 0.9, "c": 0.66}, "principal_conductivities_W_per_m_K": [0.61, 0.9, 1.0], "isotopically_pure_conductivity_W_per_m_K": 0.85, "conductivity_in_100_nm_grains_W_per_m_K": 0.7, "conductivity_by_axis_within_one_100_nm_grain_W_per_m_K": {"a": 0.84, "b": 0.76, "c": 0.54}, "frequency_below_which_heat_is_carried_in_100_nm_grains_cm-1": {"50%": 41, "90%": 226}, "percent_of_heat_by_the_lowest_three_branches_in_100_nm_grains": 60, "lattice_thermal_diffusivity_mm2_per_s": 0.62, "isochoric_heat_capacity_MJ_per_m3_K": 1.37, "heat_carriers": {"median_free_path_nm": 12, "median_speed_km_per_s": 2.0, "median_lifetime_ps": 5.3, "percent_of_heat_capacity_that_carries_half_the_heat": 0.83}, "frequency_below_which_heat_is_carried_cm-1": {"50%": 34, "90%": 184}, "percent_of_heat_by_frequency_cm-1": {"0 to 25": 35, "25 to 50": 32, "50 to 75": 9, "75 to 100": 10, "100 to 125": 2, "125 to 150": 1, "150 to 175": 0, "175 to 200": 1, "200 to 225": 1, "225 to 250": 5, "over 250": 3}, "percent_of_heat_by_branch": {"1": 28, "2": 21, "3": 19, "4": 1, "5": 3, "6": 3, "7 to 36": 25}, "modes_that_carry_the_most_heat": [{"branch": 3, "at": "q = (1/9, 0, 0)", "equivalent_wavevectors": 2, "frequency_cm-1": 21, "speed_km_per_s": 4.1, "lifetime_ps": 32, "percent_of_heat": 4.0}, {"branch": 3, "at": "q = (0, 1/5, 0)", "equivalent_wavevectors": 2, "frequency_cm-1": 21, "speed_km_per_s": 4.1, "lifetime_ps": 27, "percent_of_heat": 3.6}, {"branch": 1, "at": "q = (1/9, 0, −1/9)", "equivalent_wavevectors": 2, "frequency_cm-1": 12, "speed_km_per_s": 2.1, "lifetime_ps": 100, "percent_of_heat": 3.5}, {"branch": 1, "at": "q = (0, 1/5, 1/9)", "equivalent_wavevectors": 4, "frequency_cm-1": 16, "speed_km_per_s": 2.1, "lifetime_ps": 49, "percent_of_heat": 2.9}, {"branch": 2, "at": "q = (1/9, 0, −1/9)", "equivalent_wavevectors": 2, "frequency_cm-1": 12, "speed_km_per_s": 2.0, "lifetime_ps": 60, "percent_of_heat": 1.9}, {"branch": 3, "at": "q = (0, 0, 1/9)", "equivalent_wavevectors": 2, "frequency_cm-1": 17, "speed_km_per_s": 3.3, "lifetime_ps": 20, "percent_of_heat": 1.6}, {"branch": 1, "at": "q = (1/9, 1/5, −2/9)", "equivalent_wavevectors": 4, "frequency_cm-1": 24, "speed_km_per_s": 2.1, "lifetime_ps": 31, "percent_of_heat": 1.4}, {"branch": 3, "at": "q = (1/9, 1/5, 0)", "equivalent_wavevectors": 4, "frequency_cm-1": 31, "speed_km_per_s": 4.1, "lifetime_ps": 5.8, "percent_of_heat": 1.3}], "heat_capacity_weighted_anharmonic_linewidth_percent_of_frequency": 7.6, "that_linewidth_without_four_phonon_scattering_percent": 3.0, "cubic_forces_at_classical_thermal_displacements_percent_of_harmonic": 29, "four_phonon_percent_of_heat_carrying_phonons_scattering": 26, "tunnelling_percent_of_conductivity": 20}, "ground_state": {"method": "r²SCAN+rVV10", "program": "dft", "energy_above_hull_meV_per_atom": 0, "magnetic_order": "antiferromagnetic", "kind_of_order_is_decided_in_this_method": false}, "notes_on_the_results": {"notes": ["The direction of the lowest principal value lies 1° from the normal to a and b.", "The conductivity would be 46% higher without four-phonon scattering, and unchanged in the relaxation-time approximation.", "Our own correction for the longest sound waves, which phono3py's mesh samples poorly, gives 10% of the conductivity.", "The grains' walls are taken to scatter every phonon. The conductivity in grains includes 0.17 W/(m K) of tunnelling, which was calculated again with the walls' scattering added to the modes' widths. The values by axis within one grain include tunnelling.", "Tunnelling isn't calculated again for the mean values without four-phonon scattering and with one isotope of each element, but is held at 0.17 W/(m K).", "By the fitted force constants, the lowest optical mode at Γ is 55 cm⁻¹, with 76% of its kinetic energy on K (75% on K1) and 11% on U; and the lowest mode of the waves that double the cell, at q = (0, 0, 1/2), is 35 cm⁻¹, moving the atoms mostly along b, with 39% of its kinetic energy on Ba, 36% on U and 23% on S (15% on S2). Under 40 cm⁻¹ the fit can be off by tens of cm⁻¹, and can hide a weak instability. A mode can be low because its atoms are heavy, so these shares needn't show which atom is held most loosely.", "At 600 K its phonons are strongly damped. Heat then also shifts their frequencies, which is left out, and can change the value by a third or more.", "A separate calculation of its harmonic spectrum, by frozen waves, found no imaginary mode at its own wavevectors.", "The remaining notes are on the crystal's structure and ground state.", "The magnetic order is undecided, since the lowest states are too close to rank with confidence. The spins lie 7.6 Å or more apart and hardly couple, so they would be paramagnetic at all but the lowest temperatures."]}, "run_times": {"this_property": ["Drawing of randomly displaced supercells: 2 s on 4 vCPUs (AMD EPYC).", "r²SCAN+rVV10 single point, 62 runs (spin-polarised): from 32 s (72 atoms, 3 k-points) to 5.5 min (120 atoms, 2×2×2 k-mesh) on 16 vCPUs, summing to 1.9 h.", "PBEsol+U single point, 4 runs (24 atoms, spin-polarised): from 11 s (8 k-points, light settings) to 58 s (18 k-points) on 4 vCPUs (Intel Xeon), summing to 1.9 min.", "PBEsol+U single point (24 atoms, 60 k-points, spin-polarised): 42 s on 16 vCPUs (Intel Xeon).", "PBEsol+U search for the lowest filling of the orbitals, 2 runs (24 atoms, 4 k-points, spin-polarised, light settings): 9 to 13 s each on 4 vCPUs (Intel Xeon).", "PBEsol+U relaxation (24 atoms, 18 k-points, spin-polarised, 4 steps): 51 s on 16 vCPUs (Intel Xeon).", "PBEsol+U single point with band energies, 2 runs (24 atoms, 60 k-points, spin-polarised): 56 s (bands at 57 k-points) and 65 s (bands at 54 k-points) on 16 vCPUs (Intel Xeon).", "PBEsol+U DFPT permittivity and Born charges with their ground state (24 atoms, 24 k-points, 192-point k-mesh for the field's response in a reduced basis, spin-polarised): 6.3 min on 32 vCPUs (Intel Xeon).", "phono3py and FourPhonon, phonon Boltzmann transport with three-phonon scattering and randomly sampled four-phonon processes, after a fit of force constants to given forces (12 atoms, 810 three-phonon q-points): 7.2 min on 16 vCPUs (AMD EPYC).", "Together these used 37 vCPU-hours."]}}